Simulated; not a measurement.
{"formula": "NaCu3Te2", "space_group": "R-3m", "property": "Pockels effect", "method": {"name": "the symmetry of the structure as r²SCAN relaxed it, within 0.03 Å", "program": "dft", "known_error": "It is exact for that structure, but the relaxation can lose a weak distortion, and can't find one that the starting structure's symmetry forbids."}, "notes": ["The values leave out spin–orbit coupling.", "The remaining notes are on the crystal's structure and ground state.", "r²SCAN puts Cu's and Ag's filled d levels too high, so such a compound's gap is typically 0.6 to 1.1 eV too narrow, and can close.", "With spin–orbit coupling a gap in r²SCAN is usually too narrow, so it needn't be nearer the real one than the gap without."], "values": {"largest_r_pm_per_V": 0.0, "largest_n3r_pm_per_V": 0.0, "largest_n3r_over_the_permittivity_along_the_field_pm_per_V": 0.0}, "structure": {"cell": {"a": 4.246, "c": 23.777}, "sites": [["Na", "3a", 0, 0, 0], ["Cu", "3b", 0, 0, 0.5], ["Cu", "6c", 0, 0, 0.1338], ["Te", "6c", 0, 0, 0.2458]], "relaxed_in": "r²SCAN", "starting_structure": "a calculated one from the Materials Project"}, "ground_state": {"method": "r²SCAN", "program": "dft", "energy_above_hull_meV_per_atom": 59, "magnetic_order": "none"}, "notes_on_the_results": {"notes": ["It is zero, since the crystal has an inversion centre.", "The remaining notes are on the crystal's structure and ground state.", "The crystal's relaxation began in space group R3m with 6 atoms in the primitive cell, and ended within 0.03 Å of the higher symmetry of space group R-3m.", "Another structure of this formula, one from Alexandria in space group C2/m, lies 24 meV per atom below the crystal."]}}